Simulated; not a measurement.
{"material": "amorphous SiO₂/largely crystalline HfO₂ with an oxide layer of P, at 10.9×10¹⁴ cations/cm²", "family": "thinner and thicker dipole layers between amorphous silica and largely crystalline hafnia", "design": {"dopant": "P", "codopant": null, "share": 50, "cations": 12}, "added_cations_1e14_per_cm2": {"P": 10.88}, "method": "Learned potentials made this structure. NEP89 quenched the two films, and PET-MAD relaxed them, and then, with every mass set to 25 u, melted the middle of the stack at 5000 K, held it at 3200 K for 4.5 ps, cooled it to 1400 K in 9 ps and then to 100 K, and relaxed it. r²SCAN at 500 eV (PAW, Γ point, dipole correction) then relaxed it for up to 12 steps, towards 0.12 eV/Å. Atoms tagged 0 stayed where the potentials put them, and those tagged 2 moved as one body. The undoped stacks' and crystalline oxides' values were calculated beforehand in the DFT code, with the same PAW files. A threshold shift is the vacuum step of a blank, which is the same stack with a layer of HfO₂, less this stack's. In trials with P alone, at eight cations a cell, no chain of bonds joined the silica to the hafnia in 3 of 16 cells. The shift of such a cell is that of two separate faces with the oxide between them, and not of a bonded gate stack. The blank's layer has as many cations as this one. What HSE06 adds to the blank is taken from a blank with eight. No cell was tested for whether bonds still join the silica to the hafnia.", "check_against_measurements": "At this dose the method failed its check. With La, Al and Y, mean shifts from the blank were 0.37 V off, where predicting no shift gives 0.29, though the three came out in the measured order. From the stack with no layer, which wasn't the check's zero, they were 0.20 V off. The measured values were interpolated or scaled from other doses, and the other elements and quantities are unchecked at this one. No measured shift was compared for P.", "limits": "There is no silicon channel, gate metal or fixed charge, and the layer was put at the interface by hand. The potentials have no explicit long-range electrostatics. PET-MAD's energies favour large dipoles more than r²SCAN's do, so it probably exaggerates differences between layers. The slab's free faces can set its gap. The melt's height is fixed by an assumed volume for each oxide, which the added thickness mostly repeats.", "note": "This is one small glass. Its step scatters from glass to glass by 0.6 to 1.2 V, depending on the layer, so only the mean of many is a prediction. A state's shares are as the DFT code divides it among the atoms, and another division would give other shares.", "zero_of_the_shifts": "The blank only adds HfO₂ to HfO₂, which should shift nothing, yet its vacuum step lies 0.41 ± 0.05 V from that of the stack with no layer, for an unknown cause. So the zero of these shifts is unsure by about that much, and those from the blank were mostly more negative than the measured ones.", "threshold_shift_of_all_cells_V": {"mean": -1.039, "standard_error": 0.156, "cells": 119, "mean_from_the_stack_with_no_layer": -0.634}, "r2SCAN": {"vacuum_step_hafnia_less_silica_eV": 0.229, "slab_gap_eV": 3.837, "highest_filled_state_shares": {"O": 0.95, "Si": 0.0, "Hf": 0.05, "P": 0.0}, "lowest_empty_state_shares": {"O": 0.63, "Si": 0.36, "Hf": 0.0, "P": 0.01}, "threshold_shift_V": -2.253, "largest_force_left_eV_per_angstrom": 0.104, "dopants": {"P": {"effective_coordination_number": 3.82, "oxygen_bond_angstrom": 1.535, "share_of_its_oxygens_on_Si": 0.14, "share_of_its_oxygens_on_Hf": 0.65}}, "Si_O_Si_bridges": 45, "oxygens_on_one_Si": 6, "O_O_bonds": 0}, "structure_from_the_learned_potentials": {"cell_angstrom": [10.5, 10.5, 32.0], "elements": "O Si Si Si O O O Si O O O O O O O Si O O Si Si O O Si O O Si O O Si O Si O Si O Si O O O Si O O O O O Si Si O O O Si O O O O Si O O Si O O O O O Si O Si O Si Si Si O O O O O Hf O Hf O O Hf Hf Hf Hf Hf O O O Hf O O O O Hf O Hf O O O O O O O O O O O O O Hf O Hf Hf O Hf Hf O O O O Hf Hf O O O Hf O O Hf O Hf Hf Hf O O O Hf O O O O Hf O O O O P O O O P O O O O P O O O P O O O O P O O O P O O P P O O O P O P O P O O O O P", "tags": "111010100110101011000100100011101000011111101111011010101000010100111010111121111111212121222221221212221222122122211111211122211122221122122121111111111111111111111111111111111111111111", "positions_angstrom": [[9.474, 1.475, 14.419], [6.408, 9.934, 10.103], [1.242, 10.34, 11.091], [6.634, 8.382, 7.384], [7.021, 0.587, 14.259], [3.826, 2.789, 8.699], [6.965, 9.355, 11.49], [9.465, 2.589, 8.152], [0.504, 2.255, 7.688], [7.828, 7.389, 12.991], [8.925, 7.953, 10.683], [0.215, 10.23, 7.645], [4.816, 9.839, 10.34], [9.564, 5.928, 5.964], [6.993, 0.923, 9.907], [0.152, 10.073, 6.01], [0.509, 3.847, 12.501], [6.978, 3.375, 10.816], [8.408, 1.641, 5.715], [4.251, 2.934, 7.159], [5.741, 6.997, 7.386], [4.919, 0.323, 12.924], [5.97, 5.375, 7.307], [7.142, 5.053, 6.243], [8.85, 5.112, 12.153], [5.689, 0.572, 5.977], [8.088, 7.968, 6.841], [10.138, 7.206, 8.275], [1.397, 2.5, 12.349], [0.322, 6.324, 13.415], [6.113, 4.628, 10.311], [8.391, 1.663, 7.35], [3.725, 2.995, 10.299], [6.766, 9.087, 8.826], [2.854, 0.858, 6.023], [1.548, 0.157, 5.351], [4.211, 0.313, 5.307], [0.644, 1.054, 12.099], [10.324, 7.545, 9.959], [9.69, 6.581, 15.645], [4.54, 4.359, 10.612], [8.238, 1.59, 12.14], [1.351, 0.806, 9.816], [4.683, 4.481, 6.86], [8.267, 8.608, 12.029], [4.167, 0.238, 11.501], [6.556, 5.926, 11.168], [2.323, 2.103, 13.743], [3.076, 2.492, 6.098], [7.871, 2.054, 10.649], [0.705, 8.893, 10.496], [6.43, 4.784, 8.743], [0.335, 6.176, 10.77], [9.149, 4.119, 7.755], [7.494, 5.902, 12.486], [2.651, 0.53, 7.633], [2.703, 10.124, 11.736], [9.586, 7.378, 6.741], [9.504, 0.503, 5.316], [8.792, 3.213, 5.316], [6.974, 1.133, 5.126], [4.42, 1.739, 10.992], [6.045, 9.573, 6.471], [5.568, 1.253, 14.055], [5.433, 1.809, 7.014], [8.686, 4.574, 6.261], [5.868, 2.873, 13.94], [8.456, 0.656, 13.447], [10.444, 5.352, 12.17], [1.196, 0.878, 8.267], [9.2, 2.35, 9.741], [10.424, 8.464, 5.844], [8.423, 2.703, 23.087], [9.962, 2.762, 21.07], [10.403, 5.851, 21.86], [5.945, 6.43, 17.762], [10.196, 1.312, 25.058], [6.592, 4.208, 22.776], [6.554, 8.24, 16.713], [9.637, 10.246, 20.827], [1.341, 4.288, 16.899], [1.93, 6.754, 21.797], [10.298, 3.83, 22.66], [4.384, 0.682, 20.026], [6.696, 5.091, 26.447], [5.987, 7.369, 19.388], [4.947, 9.043, 26.811], [5.042, 2.955, 23.266], [4.947, 7.675, 25.341], [3.396, 1.323, 21.66], [3.192, 3.84, 24.861], [6.696, 6.559, 25.052], [10.199, 3.84, 24.864], [10.195, 5.089, 26.45], [3.194, 1.311, 25.056], [10.345, 9.276, 22.619], [4.943, 3.794, 26.812], [1.448, 9.04, 26.813], [2.076, 4.834, 22.203], [10.195, 6.559, 25.057], [4.24, 3.868, 20.798], [1.448, 3.793, 26.824], [1.445, 0.982, 26.874], [8.446, 0.986, 26.872], [1.353, 2.63, 23.253], [8.442, 6.238, 26.871], [6.703, 3.838, 24.864], [4.947, 0.984, 26.866], [3.618, 7.725, 22.562], [4.946, 2.425, 25.34], [6.703, 9.088, 24.858], [8.507, 1.445, 21.272], [1.445, 7.674, 25.338], [1.445, 6.236, 26.871], [8.446, 7.676, 25.339], [5.199, 7.479, 21.174], [8.923, 7.663, 23.004], [6.365, 0.786, 21.386], [1.42, 10.374, 22.837], [1.187, 7.791, 23.3], [10.196, 10.336, 26.444], [3.312, 9.846, 22.773], [8.41, 5.233, 22.837], [7.94, 1.308, 19.241], [3.198, 6.56, 25.056], [6.698, 10.34, 26.443], [10.198, 9.089, 24.857], [5.703, 5.864, 22.259], [3.196, 3.194, 22.527], [0.657, 8.221, 20.899], [1.445, 2.427, 25.348], [8.448, 2.429, 25.345], [3.195, 10.336, 26.443], [8.451, 3.794, 26.822], [6.481, 8.774, 22.016], [5.649, 4.747, 18.887], [3.195, 5.089, 26.448], [6.699, 1.311, 25.053], [7.888, 6.021, 17.261], [4.948, 6.236, 26.874], [8.449, 9.043, 26.814], [10.49, 8.958, 19.175], [3.195, 9.088, 24.856], [0.675, 0.057, 18.07], [3.268, 6.819, 20.1], [8.695, 9.296, 15.677], [9.358, 6.282, 17.179], [4.3, 1.292, 15.148], [10.11, 5.035, 17.592], [0.07, 3.39, 15.467], [1.768, 1.055, 17.732], [2.935, 3.305, 15.861], [1.365, 2.494, 17.96], [1.808, 8.048, 18.502], [1.538, 5.783, 15.535], [2.894, 1.966, 15.197], [6.65, 5.17, 13.667], [3.952, 6.976, 17.629], [8.152, 3.584, 14.76], [2.774, 6.871, 18.598], [5.232, 10.435, 23.362], [8.007, 0.019, 22.923], [9.783, 7.477, 18.022], [5.292, 2.315, 19.174], [6.52, 10.22, 22.526], [2.308, 3.002, 11.091], [5.948, 10.182, 19.112], [8.257, 9.472, 18.285], [0.625, 6.836, 14.888], [6.738, 3.506, 20.838], [2.053, 0.959, 16.096], [9.262, 2.609, 15.511], [7.638, 9.282, 16.672], [9.051, 9.737, 12.897], [8.322, 6.766, 20.711], [6.004, 4.473, 15.966], [7.226, 0.207, 18.533], [1.045, 8.227, 14.886], [6.638, 4.027, 14.716], [4.068, 9.422, 20.894], [8.942, 6.461, 22.009], [8.761, 2.165, 16.8], [6.942, 0.245, 16.959], [2.123, 5.497, 18.347], [3.051, 0.688, 18.455], [5.473, 3.639, 19.906]]}, "structure_after_r2SCAN": {"cell_angstrom": [10.5, 10.5, 32.0], "elements": "O Si Si Si O O O Si O O O O O O O Si O O Si Si O O Si O O Si O O Si O Si O Si O Si O O O Si O O O O O Si Si O O O Si O O O O Si O O Si O O O O O Si O Si O Si Si Si O O O O O Hf O Hf O O Hf Hf Hf Hf Hf O O O Hf O O O O Hf O Hf O O O O O O O O O O O O O Hf O Hf Hf O Hf Hf O O O O Hf Hf O O O Hf O O Hf O Hf Hf Hf O O O Hf O O O O Hf O O O O P O O O P O O O O P O O O P O O O O P O O O P O O P P O O O P O P O P O O O O P", "tags": "111010100110101011000100100011101000011111101111011010101000010100111010111121111111212121222221221212221222122122211111211122211122221122122121111111111111111111111111111111111111111111", "positions_angstrom": [[9.504, 1.339, 14.361], [6.376, 9.929, 10.093], [1.21, 10.295, 11.081], [6.634, 8.382, 7.384], [7.038, 0.462, 14.114], [3.826, 2.789, 8.699], [6.932, 9.301, 11.454], [9.465, 2.589, 8.152], [0.504, 2.255, 7.688], [7.799, 7.358, 12.964], [8.89, 7.857, 10.641], [0.215, 10.23, 7.645], [4.777, 9.836, 10.259], [9.564, 5.928, 5.964], [6.97, 0.914, 9.906], [0.152, 10.073, 6.01], [0.49, 3.814, 12.44], [6.986, 3.357, 10.804], [8.408, 1.641, 5.715], [4.251, 2.934, 7.159], [5.741, 6.997, 7.386], [4.926, 0.191, 12.837], [5.97, 5.375, 7.307], [7.142, 5.053, 6.243], [8.867, 5.114, 12.092], [5.689, 0.572, 5.977], [8.088, 7.968, 6.841], [10.138, 7.206, 8.275], [1.386, 2.479, 12.272], [0.417, 6.342, 13.246], [6.11, 4.604, 10.307], [8.391, 1.663, 7.35], [3.704, 2.98, 10.295], [6.766, 9.087, 8.826], [2.854, 0.858, 6.023], [1.548, 0.157, 5.351], [4.211, 0.313, 5.307], [0.63, 1.032, 12.052], [10.31, 7.508, 9.938], [9.722, 6.411, 15.412], [4.546, 4.321, 10.624], [8.285, 1.551, 12.098], [1.372, 0.754, 9.804], [4.683, 4.481, 6.86], [8.241, 8.546, 11.969], [4.114, 0.174, 11.458], [6.556, 5.916, 11.128], [2.396, 2.073, 13.585], [3.076, 2.492, 6.098], [7.873, 2.033, 10.638], [0.652, 8.865, 10.481], [6.43, 4.784, 8.743], [0.346, 6.12, 10.669], [9.149, 4.119, 7.755], [7.5, 5.872, 12.441], [2.651, 0.53, 7.633], [2.667, 10.034, 11.712], [9.586, 7.378, 6.741], [9.504, 0.503, 5.316], [8.792, 3.213, 5.316], [6.974, 1.133, 5.126], [4.331, 1.702, 11.012], [6.045, 9.573, 6.471], [5.595, 1.142, 13.931], [5.433, 1.809, 7.014], [8.686, 4.574, 6.261], [5.912, 2.75, 13.738], [8.495, 0.56, 13.368], [10.464, 5.321, 12.082], [1.196, 0.878, 8.267], [9.201, 2.334, 9.73], [10.424, 8.464, 5.844], [8.45, 2.594, 22.707], [9.986, 2.66, 20.692], [10.454, 5.736, 21.473], [5.945, 6.304, 17.436], [10.232, 1.182, 24.684], [6.635, 4.072, 22.412], [6.587, 8.104, 16.351], [9.682, 10.136, 20.479], [1.358, 4.174, 16.748], [1.988, 6.647, 21.452], [10.336, 3.722, 22.284], [4.429, 0.577, 19.746], [6.732, 4.961, 26.072], [6.034, 7.259, 19.027], [4.984, 8.913, 26.437], [5.077, 2.836, 22.891], [4.984, 7.545, 24.966], [3.43, 1.187, 21.361], [3.228, 3.711, 24.486], [6.732, 6.429, 24.678], [10.236, 3.711, 24.489], [10.232, 4.96, 26.075], [3.23, 1.182, 24.681], [10.389, 9.158, 22.279], [4.979, 3.664, 26.437], [1.485, 8.91, 26.438], [2.122, 4.73, 21.846], [10.231, 6.43, 24.682], [4.245, 3.697, 20.427], [1.484, 3.663, 26.449], [1.481, 0.853, 26.499], [8.482, 0.856, 26.498], [1.378, 2.516, 22.871], [8.478, 6.108, 26.496], [6.739, 3.709, 24.489], [4.983, 0.854, 26.491], [3.689, 7.596, 22.231], [4.983, 2.295, 24.965], [6.74, 8.958, 24.483], [8.54, 1.345, 20.915], [1.482, 7.545, 24.964], [1.481, 6.106, 26.496], [8.483, 7.547, 24.964], [5.254, 7.372, 20.83], [8.977, 7.532, 22.631], [6.382, 0.668, 21.043], [1.453, 10.247, 22.5], [1.234, 7.664, 22.938], [10.232, 10.207, 26.069], [3.348, 9.727, 22.447], [8.444, 5.115, 22.414], [7.939, 1.153, 18.921], [3.234, 6.431, 24.682], [6.734, 10.21, 26.068], [10.234, 8.959, 24.482], [5.743, 5.719, 21.858], [3.224, 3.085, 22.186], [0.707, 8.107, 20.56], [1.481, 2.298, 24.973], [8.484, 2.299, 24.971], [3.231, 10.206, 26.068], [8.487, 3.665, 26.448], [6.542, 8.662, 21.649], [5.638, 4.642, 18.564], [3.231, 4.959, 26.073], [6.736, 1.181, 24.678], [7.893, 5.865, 16.971], [4.984, 6.107, 26.499], [8.486, 8.913, 26.439], [10.495, 8.84, 18.883], [3.231, 8.958, 24.481], [0.657, -0.054, 17.771], [3.339, 6.765, 19.759], [8.742, 9.181, 15.39], [9.36, 6.136, 16.945], [4.338, 1.231, 15.018], [10.115, 4.909, 17.406], [0.098, 3.293, 15.275], [1.767, 0.936, 17.503], [2.983, 3.239, 15.718], [1.372, 2.372, 17.771], [1.823, 7.941, 18.157], [1.58, 5.644, 15.344], [2.938, 1.91, 15.046], [6.653, 5.077, 13.568], [3.959, 6.867, 17.272], [8.172, 3.458, 14.578], [2.812, 6.794, 18.277], [5.275, 10.302, 23.015], [8.047, -0.093, 22.56], [9.773, 7.353, 17.743], [5.312, 2.187, 18.779], [6.561, 10.099, 22.18], [2.248, 3.014, 10.988], [5.943, 10.028, 18.776], [8.249, 9.32, 17.976], [0.683, 6.739, 14.76], [6.755, 3.361, 20.466], [2.055, 0.891, 15.867], [9.289, 2.531, 15.383], [7.667, 9.146, 16.367], [9.1, 9.677, 12.744], [8.404, 6.699, 20.318], [5.993, 4.272, 15.808], [7.221, 0.057, 18.222], [1.101, 8.126, 14.865], [6.659, 3.885, 14.561], [4.107, 9.307, 20.563], [8.997, 6.349, 21.618], [8.78, 2.157, 16.687], [6.974, 0.116, 16.646], [2.163, 5.4, 18.116], [3.044, 0.543, 18.204], [5.487, 3.495, 19.542]]}, "run_times": ["melt and quench of 2 cells with the learned potential PET-MAD, 64 runs (186 atoms): 3,452 to 8,199 s each on 4 vCPUs (AMD EPYC, Intel Xeon).", "r²SCAN relaxation, 126 runs (186 atoms): 158 to 898 s each on 16 vCPUs (AMD EPYC, Intel Xeon).", "HSE06 single point, 4 runs (186 atoms): 742 to 1,096 s each on 16 vCPUs (AMD EPYC)."]}